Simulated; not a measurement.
{"formula": "RuAsTe", "space_group": "P2_1/c", "property": "Bader charges", "method": {"name": "r²SCAN, with Bader's analysis of the density", "program": "our DFT code", "known_error": "In our tests on over 100 crystals, our DFT code's and VASP's mean charges of an element differed by 0.01 e in the median, and by about 0.3 e at most, in perchlorates, where our DFT code's match a calculation with all the electrons."}, "notes": ["A Bader charge is not an oxidation state: in a salt it's usually smaller, and in an alloy it also counts how the atoms share the space.", "Our own script averages the atoms' charges, and gives any maximum of the density on a bond between two like atoms of a non-metal or metalloid to those atoms.", "The values leave out spin–orbit coupling.", "The remaining notes are on the crystal's structure and ground state.", "A crystal with this formula and space group has been made, but this one began from another, predicted structure, and needn't have the same arrangement of atoms."], "caution": "The crystal's structure or ground state is in some doubt; see the notes after the results.", "values": {"mean_charges_e": {"Ru": -0.03, "As": -0.09, "Te": 0.12}, "mean_basin_volumes_Å3": {"Ru": 16.8, "As": 19.4, "Te": 23.6}}, "structure": {"cell": {"a": 6.357, "b": 6.332, "c": 6.471, "beta": 113.44}, "sites": [["Ru", "4e", 0.2361, 0.0077, 0.2115], ["As", "4e", 0.3585, 0.1365, 0.6153], ["Te", "4e", 0.1629, 0.6283, 0.3144]], "relaxed_in": "r²SCAN", "starting_structure": "a guess, made by putting other elements into a known structure and scaling its cell"}, "ground_state": {"method": "r²SCAN", "program": "our DFT code", "energy_above_hull_meV_per_atom": 136, "magnetic_order": "none"}, "notes_on_the_results": {"notes": ["The remaining notes are on the crystal's structure and ground state.", "The crystal lies 136 meV per atom above another structure of this formula, one from the Materials Project in space group P2_1/c too but with its atoms arranged differently.", "In r²SCAN, a gap as narrow as this crystal's is often half the real one, or less."]}, "run_times": {"this_property": ["Our DFT code, r²SCAN single point with Bader charges (12 atoms, 180 k-points): 44 s on 4 vCPUs (AMD EPYC)."]}}